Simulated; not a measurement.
{"formula": "La2ScAlS6", "space_group": "P2_1/c", "property": "relaxed structure and formation energy", "method": {"name": "r²SCAN", "program": "dft", "known_error": "On compounds other than oxides and halides in our tests, it missed measured formation enthalpies by 0.06 eV per atom and volumes by 1.6% on average. Its competing phases and elements may have used any of our builds. Put on one zero, their energies agreed within 0.13 meV per atom in nine of ten, but about one magnetic run in fifty ended in another state."}, "notes": ["A learned potential took the relaxation's first steps, and DFT finished it. No distortion of lower symmetry was looked for, except any that an order of spins or orbitals brings, so the crystal may be unstable against one.", "The hull is built from a list of measured and predicted phases of these elements, in the same method. Most of those were relaxed by a learned potential and then loosely by DFT, which in a few left the potential's cell as it was.", "In our tests the cohesive energies of 22 transition metals missed by 0.4 eV per atom on average, and a compound carries its elements' errors in proportion.", "A label such as S1 counts that element's sites, in the structure's order.", "Our list of phases has no other structure of this formula, so none was compared.", "The gap in r²SCAN is typically 20 to 30% too narrow, by our tests."], "structure": {"cell": {"a": 6.523, "b": 7.056, "c": 11.451, "beta": 124.4}, "sites": [["La", "4e", 0.282, 0.0912, 0.752], ["Sc", "2a", 0, 0, 0], ["Al", "2d", 0.5, 0, 0.5], ["S", "4e", 0.1547, 0.0204, 0.2585], ["S", "4e", 0.2449, 0.6839, 0.0508], ["S", "4e", 0.3709, 0.1977, 0.052]], "relaxed_in": "r²SCAN", "before_relaxation": {"source": "a calculated one from the Alexandria database", "space_group": "P2_1/c", "cell": {"a": 6.529, "b": 7.071, "c": 11.449, "beta": 124.33}, "sites": [["La", "4e", 0.2839, 0.0934, 0.7526], ["Sc", "2a", 0, 0, 0], ["Al", "2d", 0.5, 0, 0.5], ["S", "4e", 0.1522, 0.0207, 0.2585], ["S", "4e", 0.245, 0.683, 0.0518], ["S", "4e", 0.3723, 0.1967, 0.0527]]}}, "values": {"formation_energy_eV_per_atom": -2.131, "energy_above_hull_meV_per_atom": 28, "cohesive_energy_eV_per_atom": 5.45, "band_gap_eV": 2.2, "gap_is_direct": true, "least_direct_gap_eV": 2.2, "density_g_per_cm3": 4.14, "volume_Å3_per_atom": 21.74, "magnetic_order": "none", "dimensions_of_bonding": 3, "is_polar": false, "nearest_neighbours_Å": {"Al–S": 2.39, "Sc–S": 2.54, "La–S": 2.88}, "neighbours": {"La": "8 S at 2.88 to 3.29 Å [1 more S at 3.83 Å]", "Sc": "6 S (2 at 2.54, 2 at 2.55 and 2 at 2.61 Å) [ScS₆ octahedron]", "Al": "6 S (2 at 2.39, 2 at 2.43 and 2 at 2.49 Å) [AlS₆ octahedron]", "S1": "1 Al at 2.39 Å, 1 Sc at 2.54 Å (Al–S–Sc 147°) and 2 La at 2.88 and 2.89 Å", "S2": "1 Al at 2.43 Å, 1 Sc at 2.61 Å and 3 La (1 at 2.92, 1 at 3.04 and 1 at 3.29 Å)", "S3": "1 Al at 2.49 Å, 1 Sc at 2.55 Å (Al–S–Sc 145°) and 3 La (1 at 2.93, 1 at 3.05 and 1 at 3.23 Å)"}, "shortest_distances_of_other_pairs_Å": {"La–Al": 3.72, "La–Sc": 3.75}, "lowest_mixture_of_other_formulas": [{"formula": "LaScS3", "space_group": "Pnma", "share_of_atoms": 0.5, "formation_energy_eV_per_atom": -2.393, "structure_is_from": "the Materials Project"}, {"formula": "La3Al5S12", "space_group": "Ia-3d", "share_of_atoms": 0.267, "formation_energy_eV_per_atom": -1.761, "structure_is_from": "Alexandria"}, {"formula": "La9Al5S21", "space_group": "R3", "share_of_atoms": 0.233, "formation_energy_eV_per_atom": -2.112, "structure_is_from": "the Materials Project"}], "energy_above_that_mixture_meV_per_atom": 28}, "notes_on_the_results": {"notes": ["Through its 8 S, La shares faces with 1 Sc and 1 Al, edges with 4 La, 2 Sc and 2 Al, and corners with 6 La, 1 Sc and 1 Al. Through its 6 S, Sc shares faces with 2 La, edges with 4 La, and corners with 2 La and 6 Al. Through its 6 S, Al shares faces with 2 La, edges with 4 La, and corners with 2 La and 6 Sc.", "The formation energy is relative to double hcp La, hcp Sc (ferromagnetic in r²SCAN, unlike the real metal; the moments lower that metal by about 40 meV per Sc atom), fcc Al and orthorhombic S₈.", "No moments survive from a start with parallel spins.", "The band gap is direct, at Γ."]}, "run_times": {"relaxation_and_ground_state": ["The learned potential PET-MAD, first guess at the structure, which DFT may not use (20 atoms): 23 s on 4 vCPUs (AMD EPYC).", "r²SCAN single point (20 atoms, 24 k-points, spin-polarised): 27 s on 4 vCPUs (AMD EPYC).", "r²SCAN single point (20 atoms, 96 k-points): 11 s on 16 vCPUs (AMD EPYC).", "r²SCAN relaxation (20 atoms, 24 k-points, 5 steps): 12 s on 16 vCPUs (AMD EPYC).", "r²SCAN single point with band energies, 2 runs (20 atoms, 24 k-points): 11 s (bands at 20 k-points) and 18 s (bands at 78 k-points) on 16 vCPUs (AMD EPYC).", "Together these used 17 vCPU-minutes."]}}